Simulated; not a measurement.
{"formula": "SrCeN2", "space_group": "R-3m", "property": "band gap", "method": {"name": "HSE06, without phonons or spin–orbit coupling, but for the values that name the coupling", "program": "dft", "known_error": "In our three tests on gaps that end in an empty f level, HSE06 without spin–orbit coupling lay 0 to 1.1 eV above the measured optical gap."}, "notes": ["The change that spin–orbit coupling makes to the gap is from HSE06 made self-consistent with it.", "Coordinates of k are in the reciprocal axes of the conventional cell."], "structure": {"cell": {"a": 3.638, "c": 17.948}, "sites": [["Sr", "3a", 0, 0, 0], ["Ce", "3b", 0, 0, 0.5], ["N", "6c", 0, 0, 0.2357]], "relaxed_in": "r²SCAN", "starting_structure": "a measured one from the Crystallography Open Database"}, "values": {"band_gap_eV": 2.12, "gap_type": "direct", "valence_top_at": "zone-boundary point k = (0, 0.5, 1)", "conduction_bottom_at": "zone-boundary point k = (0, 0.5, 1)", "least_direct_gap_eV": 2.12, "band_gap_with_spin_orbit_eV": 2.04, "least_direct_gap_with_spin_orbit_eV": 2.04}, "ground_state": {"method": "r²SCAN", "program": "dft", "energy_above_hull_meV_per_atom": 0, "band_gap_eV": 1.42, "magnetic_order": "none"}, "run_times": {"this_property": ["HSE06 single point with band energies (4 atoms, 256 k-points, bands at 2 k-points): 46 s on 16 vCPUs (AMD EPYC).", "r²SCAN+SOC single point with band energies (4 atoms, 108 k-points, with a search for the band edges over many further k-points): 38 s on 4 vCPUs (Intel Xeon).", "HSE06+SOC single point (4 atoms, 256 k-points): 52 s on 16 vCPUs (AMD EPYC).", "Together these used 29 vCPU-minutes."]}}